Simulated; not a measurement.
{"formula": "LiCo2O4", "space_group": "P2/m", "property": "lattice thermal conductivity", "of": {"temperature_K": 300}, "method": {"name": "the phonons' Boltzmann equation with three-phonon, four-phonon and isotope scattering but none by spins, and wave-like tunnelling between branches, on forces from r²SCAN+U", "program": "The DFT code, phono3py 4.13 and FourPhonon 1.3, with our own scripts for the force constants", "known_error": "In our test of r²SCAN near 300 K on 44 crystals that are bonded in three dimensions, it lay typically 13% above single crystals' measured values and 50% above polycrystals', and one in ten was off by a factor of 2. None of those was a metal or a magnet, or held hydrogen."}, "notes": ["The conductivity is a mean over directions, for the perfect lattice as it is at 0 K, whether or not that survives to this temperature.", "The force constants were fitted to the forces in 100 randomly displaced supercells, with Born charges found by perturbation theory with PBEsol+U, on the crystal as relaxed in that, with a U of 3.32 eV on Co.", "The strongest bonds set the cubic forces' share, which says little of a loosely held atom.", "The carriers' medians are weighted by the heat that each mode carries, and that of the free path needn't be the product of the other two. These medians follow whichever modes still carry the heat, so more scattering can raise them.", "The carriers' speed along a direction is only its part that way, and the figures that name no direction are of the mean.", "Branches are counted from the lowest at each wavevector.", "The phonons' mesh has 1,683 wavevectors, and a listed mode's share of the heat is that of all its equivalent wavevectors together. The modes nearest Γ also stand for the longer waves that the mesh misses, so their shares, and those of the lowest frequencies, depend on the mesh. The four-phonon rates are sampled at random, so the lifetime and share of a mode that is scattered mostly that way can be far off.", "Tunnelling between branches is in the conductivity, and is left out of the shares of the heat and of the medians.", "The crystal is taken as perfectly ordered, and any mixing of its elements on one kind of site, as in a solid solution, would usually lower the conductivity, and greatly if their masses differ widely.", "An element's sites are numbered in the order in which the structure lists them.", "The heat capacity and the diffusivity too are the vibrations' alone.", "Wavevectors q are in the reciprocal axes of the conventional cell.", "The remaining notes are on the crystal's structure and ground state.", "A real form can lie above another if it is made at high pressure or temperature. DFT can also misrank two forms, as r²SCAN puts rutile above anatase, and hcp Co above bcc.", "In our tests on oxides, the gap in r²SCAN with a U missed measured ones by 0.5 eV on average, and was about as often too wide as too narrow.", "r²SCAN+U can choose the wrong magnetic order, or give one to a crystal that really has none."], "caution": "Some of these results are doubtful; see the notes after them.", "structure": {"cell": {"a": 4.829, "b": 2.809, "c": 5.091, "beta": 109.9}, "sites": [["Li", "1a", 0, 0, 0], ["Co", "1f", 0, 0.5, 0.5], ["Co", "1g", 0.5, 0, 0.5], ["O", "2m", 0.2321, 0, 0.7015], ["O", "2n", 0.2515, 0.5, 0.2922]], "relaxed_in": "r²SCAN+U (U = 2.3 eV on Co)", "starting_structure": "a calculated one from the Materials Project"}, "values": {"conductivity_W_per_m_K": 17, "conductivity_by_axis_W_per_m_K": {"a": 22, "b": 27, "c": 4.4}, "principal_conductivities_W_per_m_K": [2.6, 22, 27], "isotopically_pure_conductivity_W_per_m_K": 17, "conductivity_in_100_nm_grains_W_per_m_K": 12, "conductivity_by_axis_within_one_100_nm_grain_W_per_m_K": {"a": 15, "b": 20, "c": 3.2}, "frequency_below_which_heat_is_carried_in_100_nm_grains_cm-1": {"50%": 191, "90%": 381}, "percent_of_heat_by_the_lowest_three_branches_in_100_nm_grains": 57, "lattice_thermal_diffusivity_mm2_per_s": 5.6, "isochoric_heat_capacity_MJ_per_m3_K": 3.12, "heat_carriers": {"median_free_path_nm": 21, "median_speed_km_per_s": 5.0, "median_lifetime_ps": 4.3, "percent_of_heat_capacity_that_carries_half_the_heat": 2.3}, "heat_carriers_along_the_best_direction": {"median_speed_km_per_s": 4.2, "median_lifetime_ps": 3.7, "percent_of_heat_capacity_that_carries_half_the_heat": 1.9}, "heat_carriers_along_the_worst_direction": {"median_speed_km_per_s": 2.2, "median_lifetime_ps": 8.2, "percent_of_heat_capacity_that_carries_half_the_heat": 0.31}, "frequency_below_which_heat_is_carried_cm-1": {"50%": 131, "90%": 331}, "percent_of_heat_by_frequency_cm-1": {"0 to 50": 11, "50 to 100": 28, "100 to 150": 15, "150 to 200": 11, "200 to 250": 12, "250 to 300": 8, "300 to 350": 7, "350 to 400": 1, "400 to 450": 1, "450 to 500": 2, "over 500": 4}, "percent_of_heat_by_branch": {"1": 9, "2": 31, "3": 27, "4": 11, "5": 6, "6": 2, "7 to 21": 14}, "modes_that_carry_the_most_heat": [{"branch": 3, "at": "q = (1/11, 0, 0)", "equivalent_wavevectors": 2, "frequency_cm-1": 54, "speed_km_per_s": 8.3, "lifetime_ps": 60, "percent_of_heat": 3.0}, {"branch": 3, "at": "q = (0, 1/17, 0)", "equivalent_wavevectors": 2, "frequency_cm-1": 60, "speed_km_per_s": 8.5, "lifetime_ps": 49, "percent_of_heat": 2.9}, {"branch": 2, "at": "q = (1/11, 1/17, 0)", "equivalent_wavevectors": 4, "frequency_cm-1": 49, "speed_km_per_s": 5.1, "lifetime_ps": 63, "percent_of_heat": 2.2}, {"branch": 2, "at": "q = (1/11, 0, −1/9)", "equivalent_wavevectors": 2, "frequency_cm-1": 34, "speed_km_per_s": 4.8, "lifetime_ps": 110, "percent_of_heat": 2.1}, {"branch": 3, "at": "q = (1/11, 1/17, −1/9)", "equivalent_wavevectors": 4, "frequency_cm-1": 81, "speed_km_per_s": 8.2, "lifetime_ps": 21, "percent_of_heat": 1.9}, {"branch": 3, "at": "q = (1/11, 1/17, 0)", "equivalent_wavevectors": 4, "frequency_cm-1": 80, "speed_km_per_s": 8.3, "lifetime_ps": 18, "percent_of_heat": 1.7}, {"branch": 2, "at": "q = (0, 1/17, 0)", "equivalent_wavevectors": 2, "frequency_cm-1": 37, "speed_km_per_s": 5.3, "lifetime_ps": 70, "percent_of_heat": 1.6}, {"branch": 3, "at": "q = (0, 1/17, 1/9)", "equivalent_wavevectors": 4, "frequency_cm-1": 64, "speed_km_per_s": 7.8, "lifetime_ps": 14, "percent_of_heat": 1.2}], "heat_capacity_weighted_anharmonic_linewidth_percent_of_frequency": 2.9, "that_linewidth_without_four_phonon_scattering_percent": 1.6, "cubic_forces_at_classical_thermal_displacements_percent_of_harmonic": 13, "four_phonon_percent_of_heat_carrying_phonons_scattering": 18, "tunnelling_percent_of_conductivity": 2}, "ground_state": {"method": "r²SCAN+U", "program": "dft", "energy_above_hull_meV_per_atom": 49, "magnetic_order": "antiferromagnetic"}, "notes_on_the_results": {"notes": ["Those differ slightly, which adds to the error of any difference between the runs, and can by itself fail a check.", "The direction of the lowest principal value lies 2° from the normal to a and b.", "The forces are those of the antiferromagnetic state that was calculated, at 0 K. Its spins or orbitals then have less symmetry than the crystal, so the fit averages the force constants over their domains, and misses the harmonic forces by 1.8%. Heat that the spins carry is left out, and so is their scattering of phonons. That scattering would lower the lattice's part, above all where the spins are disordered. In our test at 300 K, MnF₂, MnO and MnTe, and NiO and Fe₂O₃ with a U, came out at 0.7 to 1.4 times their measured conductivities, but Cr₂O₃ at 3.4 times.", "The conductivity would be 32% higher without four-phonon scattering, and unchanged in the relaxation-time approximation.", "Our own correction for the longest sound waves, which phono3py's mesh samples poorly, gives 9% of the conductivity.", "The grains' walls are taken to scatter every phonon. The conductivity in grains includes 0.38 W/(m K) of tunnelling, which was calculated again with the walls' scattering added to the modes' widths. The values by axis within one grain include tunnelling.", "By the fitted force constants, the lowest optical mode at Γ is 156 cm⁻¹, with 72% of its kinetic energy on Li and 23% on Co (13% on Co1); and the lowest mode of the waves that double the cell, at q = (0, 0, 1/2), is 45 cm⁻¹, moving the atoms mostly along a, with 66% of its kinetic energy on Co (34% on Co1 and 32% on Co2) and 34% on O (19% on O1 and 15% on O2). A mode can be low because its atoms are heavy, so these shares needn't show which atom is held most loosely.", "A separate calculation of its harmonic spectrum, by frozen waves, found no imaginary mode at its own wavevectors.", "The remaining notes are on the crystal's structure and ground state.", "Another structure of this formula, one from the Materials Project in space group I4_1/amd, lies 42 meV per atom below the crystal."]}, "run_times": {"this_property": ["Drawing of randomly displaced supercells: 2 s on 4 vCPUs (AMD EPYC).", "r²SCAN+U single point, 103 runs (spin-polarised): from 24 s (56 atoms, 12 k-points) to 8.7 min (70 atoms, 16 k-points) on 16 vCPUs, summing to 3.7 h.", "r²SCAN+U single point (70 atoms, 12 k-points, spin-polarised): 28 min on 16 vCPUs (Intel Xeon).", "PBEsol+U single point, 4 runs (14 atoms, spin-polarised): from 11 s to 18 s (both of those: 48 k-points, light settings) on 4 vCPUs (Intel Xeon), summing to 60 s.", "PBEsol+U single point, 2 runs (14 atoms, spin-polarised): 15 s (384 k-points) and 17 s (336 k-points) on 16 vCPUs.", "PBEsol+U search for the lowest filling of the orbitals, 2 runs (14 atoms, 3×3×3 k-mesh, spin-polarised, light settings): 10 to 49 s each on 4 vCPUs (Intel Xeon).", "PBEsol+U relaxation (14 atoms, 144 k-points, spin-polarised, 7 steps): 18 s on 16 vCPUs (Intel Xeon).", "PBEsol+U single point with band energies, 3 runs (14 atoms, 336 k-points, spin-polarised): from 8 s (bands at 30 k-points) to 23 s (bands at 272 k-points) on 16 vCPUs, summing to 44 s.", "PBEsol+U DFPT permittivity and Born charges with their ground state (14 atoms, 180 k-points, further k-points of its own for the field's response, spin-polarised): 81 s on 16 vCPUs (Intel Xeon).", "phono3py and FourPhonon, phonon Boltzmann transport with three-phonon scattering and randomly sampled four-phonon processes, after a fit of force constants to given forces (7 atoms, 1,683 three-phonon q-points): 8.4 min on 16 vCPUs (AMD EPYC).", "Together these used 69 vCPU-hours."]}}